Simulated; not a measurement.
{"formula": "Y3Al5O12", "space_group": "Ia-3d", "property": "point defect", "of": {"defect": "Zr on Y's site"}, "method": {"name": "HSE06 supercell at one k-point, with the atoms relaxed from where r²SCAN left them after a search in PBEsol, and corrected for its size, with r²SCAN's changes of energy in a larger supercell of 160 atoms", "program": "VASP 6.6.1, with our DFT code for the band gap and the permittivities, and pydefect 0.10.1 for the correction", "known_error": "Twenty donors' levels were 0.13 eV from measured ones on average, but the eight deeper than 0.1 eV were 0.3 off and the worst 1.2; those tests had no larger supercell and no relaxation in the hybrid."}, "notes": ["Charges from +1 to −1 were calculated, in a supercell of 80 atoms whose images lie 10.4 Å apart. There, at one mean-value k-point, away from Γ, VASP relaxed nine defect structures with PBEsol, and then, with r²SCAN, the best at each charge that the defect held. A relaxation stops, often at its first step in the second functional, once it is predicted to gain under 4 meV more in the first or 8 meV in the second, and that gain is counted. One that runs out of steps may have up to 50 meV left. The size correction (after Kumagai and Oba) uses a static permittivity of 11.1.", "Where Zr has a partly filled d or f shell, its levels are less sure, since its starting structures and spins are r²SCAN's, and a hybrid too can misplace such a shell.", "Only the nearest neighbours are listed, so longer bonds may be left out.", "The remaining notes are on the crystal's structure and ground state.", "The gap in r²SCAN is typically 20 to 30% too narrow, by our tests."], "values": {"host_band_gap_eV": 6.31, "stable_charges": [1, 0, -1], "transition_levels": [{"charges": "+1/0", "above_valence_band_eV": 4.95, "below_conduction_band_eV": 1.35}, {"charges": "0/-1", "above_valence_band_eV": 6.25, "below_conduction_band_eV": 0.05}], "capture_of_a_carrier": {"charge_before": 0, "captures": "hole", "zero_phonon_line_eV": 4.95, "relaxation_energy_eV": 0.99, "mean_phonon_energy_meV": 74, "huang_rhys_factor": 13.4, "classical_barrier_to_nonradiative_capture_eV": 3.96, "emission_peak_if_radiative_eV": 3.96, "emission_width_at_300_K_eV": 0.68}}, "structure": {"cell": {"a": 12.01}, "sites": [["Y", "24c", 0.125, 0, 0.25], ["Al", "16a", 0, 0, 0], ["Al", "24d", 0.375, 0, 0.25], ["O", "96h", 0.0307, 0.0504, 0.6489]], "relaxed_in": "r²SCAN", "starting_structure": "a measured one from the Crystallography Open Database"}, "ground_state": {"method": "r²SCAN", "program": "our DFT code", "energy_above_hull_meV_per_atom": 0, "magnetic_order": "none"}, "notes_on_the_results": {"notes": ["VASP then relaxed the perfect cell and three of the defect's structures in HSE06, on the same lattice. The perfect cell's atoms moved by up to 0.01 Å, which gained 0.02 eV, and the defect's structures were given the same moves beforehand. The valence-band top is the perfect cell's highest level, moved by r²SCAN's step from its k-point to the true top. The gap of 6.31 eV is HSE06's by our DFT code on r²SCAN's structure, plus the 0.05 eV by which relaxing widened it at the cell's k-point.", "With r²SCAN, VASP also relaxed the states that are stable or nearly so in a larger supercell, of 160 atoms whose images lie 12.0 Å apart, and corrected them likewise. That changed their energies by −0.02 eV at +1, −0.01 eV at 0 and −0.06 eV at −1. HSE06 wasn't run in that cell, and its energies at those charges are given the same changes.", "As the Fermi level rises through the gap, the defect's charge goes from +1 to 0, then −1. (+1/0) lies 4.95 eV above the valence-band top and 1.35 eV below the conduction-band bottom. (0/−1) lies 6.25 eV above the valence-band top and 0.05 eV below the conduction-band bottom.", "Counting from the valence-band top, the study from r²SCAN's energies, in HSE06's gap of 6.26 eV on r²SCAN's structure, has (+1/0) at 4.98 eV; (0/−1) at 6.16 eV.", "At a charge of +1, it has 8 O at 2.18 to 2.35 Å, where Y had 8 O at 2.30 to 2.44 Å. At a charge of 0, with one unpaired electron and 89% of the atoms' spin on one Zr, it has 8 O at 2.26 to 2.41 Å, where Y had 8 O at 2.30 to 2.44 Å. At a charge of −1, it has 8 O at 2.29 to 2.48 Å, where Y had 8 O at 2.30 to 2.44 Å.", "The defect's own relaxation in HSE06 gained 0.02 eV at +1, 0.01 eV at 0 and 0.02 eV at −1.", "At a charge of 0 the defect can capture a hole from the valence-band top, which frees 4.95 eV. The atoms then move, by 1.4 amu^½ Å in mass-weighted distance, and give 0.99 eV to phonons, so the emission peaks at 3.96 eV. Of that relaxation, 0.44 eV is the correction for the cell's size, mostly for the ions' polarisation beyond it. The motion and its forces are only those within the cell. By the forces that set off that motion, the phonons' mean energy is 74 meV, and so the Huang–Rhys factor is 13. That makes the band 0.64 eV wide at half its height in the cold, and 0.68 eV at 300 K. The two states' parabolas cross 4.0 eV up, which is the classical barrier to capture without light. Any error in HSE06's gap passes into these energies. Stiff modes rule the phonons' mean energy, so the Huang–Rhys factor is a lower bound. In our one test, HSE06 put the emission of C in GaN 0.6 eV too low.", "The level (0/−1) lies so near the conduction-band bottom that the charge −1 may not be stable. In the study in r²SCAN, the last electron at a charge of −1 is bound hardly more deeply, if at all, than one that traps itself in the perfect crystal, which gains perhaps 0.25 eV with its self-interaction avoided. So it may belong or pass to the host, and that charge may not be stable. HSE06 often makes so wide a gap too narrow, by a few tenths of an eV or, in the widest, by over 2 eV, so levels may lie further from one edge or both than is given, and one just inside the true gap may be missed."]}, "run_times": {"this_property": ["Our DFT code, r²SCAN single point (80 atoms, 3×3×3 k-mesh): 9 s on 16 vCPUs (AMD EPYC).", "Our DFT code, HSE06 single point with band energies (80 atoms, 2×2×2 k-mesh, bands at 1 k-point): 2.5 min on 32 vCPUs (AMD EPYC).", "Our DFT code, r²SCAN single point with band energies (80 atoms, 3×3×3 k-mesh, bands at 4 k-points): 14 s on 16 vCPUs (AMD EPYC).", "Our DFT code, r²SCAN DFPT Γ-point phonons, permittivity and Born charges with their ground state (80 atoms, 3×3×3 k-mesh, further k-points of its own for the field's response): 4.8 min on 16 vCPUs (AMD EPYC).", "pydefect, finite-size charge corrections, 15 runs: 2 to 3 s each on 4 vCPUs, summing to 32 s.", "Its runs, timed or not, include those on the perfect crystal, and the semilocal search for the defect's structures."]}}